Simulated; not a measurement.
{"formula": "Hf2Zn3Ga", "space_group": "Fmmm", "property": "electric field gradients and quadrupole couplings", "method": {"name": "r²SCAN", "program": "dft", "known_error": "In our tests on 74 crystals, 83 quadrupole couplings of various elements lay typically 10% from the measured ones, and within 25% four times in five, though small ones can be far off."}, "notes": ["The gradients are for atoms at rest. Vzz is the tensor's principal value of largest size. A coupling is the size of eQVzz/h, for the isotope's tabulated quadrupole moment Q (Stone, IAEA, INDC(NDS)-0833, 2021). A site's number counts its element's sites in the structure's order.", "Spin–orbit coupling is left out, which can move the gradients at and beside Hf. In our tests it moved some heavy elements' by next to nothing, and Bi's in Bi₂Se₃ by over half."], "values": {"sites": {"Hf1": {"Vzz_1e21_V_per_m2": -27.9, "asymmetry": 0.09, "isotope": "177Hf", "quadrupole_coupling_size_MHz": 2277, "highest_NQR_line_MHz": 487}, "Hf2": {"Vzz_1e21_V_per_m2": -29.6, "asymmetry": 0.09, "isotope": "177Hf", "quadrupole_coupling_size_MHz": 2410, "highest_NQR_line_MHz": 516}, "Zn1": {"Vzz_1e21_V_per_m2": 4.89, "asymmetry": 0.32, "isotope": "67Zn", "quadrupole_coupling_size_MHz": 14.4, "highest_NQR_line_MHz": 4.24}, "Zn2": {"Vzz_1e21_V_per_m2": 3.91, "asymmetry": 0.43, "isotope": "67Zn", "quadrupole_coupling_size_MHz": 11.5, "highest_NQR_line_MHz": 3.34}, "Ga": {"Vzz_1e21_V_per_m2": 4.6, "asymmetry": 0.07, "Vzz_axis": "along a", "isotope": "69Ga", "quadrupole_coupling_size_MHz": 19.0, "highest_NQR_line_MHz": 9.51}}}, "structure": {"cell": {"a": 6.316, "b": 8.518, "c": 14.743}, "sites": [["Hf", "8f", 0.25, 0.25, 0.25], ["Hf", "8g", 0.2484, 0, 0], ["Zn", "8i", 0, 0, 0.1657], ["Zn", "16m", 0, 0.2487, 0.0827], ["Ga", "8i", 0, 0, 0.3337]], "relaxed_in": "r²SCAN", "starting_structure": "a calculated one from the Alexandria database"}, "ground_state": {"method": "r²SCAN", "program": "dft", "energy_above_hull_meV_per_atom": 0, "magnetic_order": "none"}, "notes_on_the_results": {"notes": ["By Löwdin's projections, Ga's p orbital along the axis of Vzz holds 1.02 electrons, and the two across it 1.07 each on average. These counts move charge from anions to cations, so they compare only between sites with like neighbours, and to about 0.03 electron. In our tests an imbalance of under 0.2 electron followed the gradient poorly.", "At Hf1, Hf2, Zn1 and Zn2, a coarser mesh of k-points may change the gradient by up to a quarter, or by 0.04 × 10²¹ V/m² where it is small."]}, "run_times": {"this_property": ["r²SCAN single point with electric field gradients, 2 runs (12 atoms): 15 s (504 k-points) and 27 s (1,008 k-points) on 16 vCPUs (AMD EPYC).", "r²SCAN single point (12 atoms, 504 k-points): 19 s on 16 vCPUs (AMD EPYC).", "Together these used 16 vCPU-minutes."]}}